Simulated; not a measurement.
{"formula": "Zn3Al2S6", "space_group": "R3", "property": "Pockels effect", "method": {"name": "r²SCAN perturbation theory for χ⁽²⁾, the Raman tensors, the Born charges and the vibrations at Γ, in a clamped cell at 0 K and at low optical frequency", "program": "The DFT code, with our own scripts for combining those by Veithen, Gonze and Ghosez's formula", "known_error": "In our tests on ten bulk crystals with gaps over 1.5 eV in r²SCAN, a main entry was typically 16% from the measured one and 0.6 to 1.3 times it, but three or four times off against films of AlN and GaN, and other entries were rougher."}, "notes": ["r is in Voigt's notation, with x along a and z along c. Symmetry gives the entries that aren't listed, and all change sign in the inverted crystal.", "Each largest value is over all polarisations of the light and directions of the field. The field's sense, which isn't given, is the one that makes r positive, and its parts' signs follow that.", "A field E changes the refractive index n by −n³rE/2.", "The remaining notes are on the crystal's structure and ground state.", "The gap in r²SCAN is typically 20 to 30% too narrow, by our tests."], "values": {"largest_r_pm_per_V": 1.17, "largest_n3r_pm_per_V": 12.8, "largest_n3r_over_the_permittivity_along_the_field_pm_per_V": 1.65, "of_the_largest_r": {"light_polarised": "at θ = 59° from z and φ = 4° from x", "field": "at θ = 79° from z and φ = −4° from x", "electrons_part_pm_per_V": 0.66, "ions_part_pm_per_V": 0.52, "clamped_permittivity_along_the_field": 7.76, "vibrations_that_give_most": [{"frequency_cm-1": 97, "part_pm_per_V": 0.22, "kinetic_energy": "54% on Zn, 36% on S and 11% on Al"}, {"frequency_cm-1": 277, "part_pm_per_V": 0.16, "kinetic_energy": "76% on S and 19% on Zn"}, {"frequency_cm-1": 230, "part_pm_per_V": 0.13, "kinetic_energy": "52% on S and 42% on Zn"}]}, "r_pm_per_V": {"r33": -1.0, "r51": 0.84, "r13": 0.68, "r11": 0.54, "r41": 0.11, "r22": -0.03}, "electrons_parts_pm_per_V": {"r33": -0.74, "r51": 0.55, "r13": 0.56, "r11": 0.2, "r41": 0.0, "r22": 0.02}, "ions_parts_pm_per_V": {"r33": -0.26, "r51": 0.29, "r13": 0.13, "r11": 0.34, "r41": 0.11, "r22": -0.05}, "refractive_indices_for_light_polarised": {"across c": 2.211, "along c": 2.23}}, "structure": {"cell": {"a": 6.558, "c": 18.353}, "sites": [["Zn", "9b", 0.005, 0.3172, 0], ["Al", "3a", 0, 0, 0.1653], ["Al", "3a", 0, 0, 0.5019], ["S", "3a", 0, 0, 0.2898], ["S", "3a", 0, 0, 0.6268], ["S", "3a", 0, 0, 0.9505], ["S", "9b", 0.0148, 0.3352, 0.1276]], "relaxed_in": "r²SCAN", "starting_structure": "a calculated one from the Materials Project"}, "ground_state": {"method": "r²SCAN", "program": "dft", "energy_above_hull_meV_per_atom": 25, "magnetic_order": "none"}, "notes_on_the_results": {"notes": ["The electrons' response keeps r²SCAN's own gap, which is about 3.2 eV on its k-mesh, though a mesh can miss the band edges. The cell is clamped, as above its acoustic resonances, so the part that a piezoelectric strain adds is left out.", "The product n³r is largest for about the same light and field as r.", "The ratio of n³r to the clamped permittivity along the field is largest for about the same light and field as r."]}, "run_times": {"this_property": ["r²SCAN DFPT Raman tensors and χ⁽²⁾ with their ground state (11 atoms, 3×3×3 k-mesh, 4×4×4 k-mesh for the density and further k-points of its own for the field's response): 45 s on 16 vCPUs (AMD EPYC).", "r²SCAN DFPT Γ-point phonons, permittivity and Born charges with their ground state (11 atoms, 50 k-points, further k-points of its own for the field's response): 38 s on 16 vCPUs (Intel Xeon).", "Together these used 22 vCPU-minutes."]}}